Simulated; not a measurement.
{"formula": "CaYbI4", "space_group": "P2/m", "property": "relaxed structure and formation energy", "method": {"name": "r²SCAN+rVV10", "program": "our DFT code", "known_error": "On layered crystals in our tests, it missed measured formation enthalpies by 0.08 eV per atom and volumes by 1.9% on average. Its competing phases and elements may have used any of our builds. Put on one zero, their energies agreed within 0.13 meV per atom in nine of ten, but about one magnetic run in fifty ended in another state."}, "notes": ["The values with spin–orbit coupling rest on a further run, with no atom moved. All the others leave it out. In our tests on six compounds, our DFT code and VASP differed by 0.01 eV per atom on average in the coupling's effect on the formation energy.", "The hull is built from a list of measured and predicted phases of these elements, in the same method. Most of those were relaxed by a learned potential and then loosely by DFT, which in a few left the potential's cell as it was.", "A label such as I1 counts that element's sites, in the structure's order.", "The formation energy is relative to fcc Ca, fcc Yb and solid I₂.", "r²SCAN binds trivalent Yb too weakly, by about 0.6 eV for each Yb atom beyond its usual error, and divalent YbCl₂ by 0.4, in our tests against measurement.", "Its two gaps alone don't show whether spin–orbit coupling has inverted the bands.", "With spin–orbit coupling a gap in r²SCAN+rVV10 is usually too narrow, unless the bands are inverted, so it needn't be nearer the real one than the gap without."], "structure": {"cell": {"a": 7.688, "b": 4.438, "c": 7.472, "beta": 110.06}, "sites": [["Ca", "1a", 0, 0, 0], ["Yb", "1e", 0.5, 0.5, 0], ["I", "2m", 0.2504, 0, 0.7467], ["I", "2n", 0.2527, 0.5, 0.2535]], "relaxed_in": "r²SCAN+rVV10", "before_relaxation": {"source": "a calculated one from the Alexandria database", "space_group": "P2/m", "cell": {"a": 7.848, "b": 4.524, "c": 8.177, "beta": 108.81}, "sites": [["Ca", "1a", 0, 0, 0], ["Yb", "1e", 0.5, 0.5, 0], ["I", "2m", 0.2583, 0, 0.7727], ["I", "2n", 0.2449, 0.5, 0.2281]]}}, "values": {"formation_energy_eV_per_atom": -1.794, "energy_above_hull_meV_per_atom": 2, "cohesive_energy_eV_per_atom": 3.51, "band_gap_eV": 0.8, "gap_is_direct": true, "least_direct_gap_eV": 0.8, "density_g_per_cm3": 5.0, "volume_Å3_per_atom": 39.91, "magnetic_order": "none", "formation_energy_with_spin_orbit_eV_per_atom": -1.756, "band_gap_with_spin_orbit_eV": 0.3, "least_direct_gap_with_spin_orbit_eV": 0.32, "dimensions_of_bonding": 2, "is_polar": false, "nearest_neighbours_Å": {"Yb–I": 3.11, "Ca–I": 3.12}, "neighbours": {"Ca": "6 I (4 at 3.12 and 2 at 3.13 Å) [CaI₆ octahedron]", "Yb": "6 I at 3.11 Å [YbI₆ octahedron]", "I1": "2 Yb at 3.11 Å and 1 Ca at 3.13 Å", "I2": "1 Yb at 3.11 Å and 2 Ca at 3.12 Å"}, "lowest_mixture_of_other_formulas": [{"formula": "CaI2", "space_group": "P-3m1", "share_of_atoms": 0.5, "formation_energy_eV_per_atom": -1.849, "structure_is_from": "the Materials Project"}, {"formula": "YbI2", "space_group": "P-3m1", "share_of_atoms": 0.5, "formation_energy_eV_per_atom": -1.744, "structure_is_from": "the Materials Project"}], "energy_above_that_mixture_meV_per_atom": 2}, "notes_on_the_results": {"notes": ["DFT reaches this structure both by itself and after a learned potential has taken the relaxation's first steps. No distortion of lower symmetry was looked for, except any that an order of spins or orbitals brings, so the crystal may be unstable against one.", "Through its 6 I, Ca shares edges with 2 Ca and 4 Yb. Through its 6 I, Yb shares edges with 4 Ca and 2 Yb.", "The strongest bonds, judged by their lengths, form layers, and the shortest contact between those is I–I at 4.29 Å.", "Another structure of this formula, one built by analogy with a form of SrCaI₄, in space group P2/m too, lies 2 meV per atom below the crystal, which counts as a tie, and has nearly the same volume.", "No moments survive from a start with parallel spins.", "The band gap is direct, at Γ. The valence bands are as high at the zone-boundary point k = (0, 0, 0.5), to within 0.01 eV. The conduction bands are as low at the zone-boundary point k = (0.5, 0.5, −0.5), to within 0.01 eV. r²SCAN puts ytterbium's filled 4f states too high, so the real gap may be much wider than r²SCAN's. Here k is in the reciprocal axes of the conventional cell."]}, "run_times": {"relaxation_and_ground_state": ["The learned potential PET-MAD, first guess at the structure, which DFT may not use (6 atoms): 9 s on 4 vCPUs (AMD EPYC).", "Our DFT code, r²SCAN+rVV10 single point, 5 runs (6 atoms): from 12 s (54 k-points) to 27 s (192 k-points) on 4 vCPUs (Intel Xeon), summing to 1.7 min.", "Our DFT code, r²SCAN+rVV10 relaxation, 3 runs (6 atoms): from 15 s (45 k-points, 2 steps) to 27 s (36 k-points, 7 steps) on 4 vCPUs (Intel Xeon), summing to 64 s.", "Our DFT code, r²SCAN+rVV10 relaxation, 2 runs (6 atoms): 9 s (168 k-points, 2 steps) and 13 s (80 k-points, 3 steps) on 16 vCPUs (Intel Xeon).", "Our DFT code, r²SCAN+rVV10 single point with band energies (6 atoms, 96 k-points, bands at 134 k-points): 18 s on 16 vCPUs (Intel Xeon).", "Our DFT code, r²SCAN+rVV10 single point with band energies (6 atoms, 96 k-points, bands at 17 k-points): 19 s on 4 vCPUs (Intel Xeon).", "Our DFT code, r²SCAN+rVV10+SOC single point with band energies, 2 runs (6 atoms, 54 k-points): 21 s (bands at 13 k-points) and 22 s (with a search for the band edges over many further k-points) on 16 vCPUs (Intel Xeon).", "Together these used 35 vCPU-minutes."]}}